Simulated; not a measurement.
{"formula": "HfTi2C", "space_group": "R-3m", "property": "optical response and colour of a metal", "method": {"name": "r²SCAN", "program": "dft", "known_error": "In our tests on 21 metals, its reflectance near 633 nm missed the measured one by 4 percentage points in the median, but by 19 to 28 in copper, TiN and AuAl₂, and in an earlier test by 38 in VN."}, "notes": ["The spectrum is that of independent particles, without local fields or spin–orbit coupling. The free electrons' damping isn't calculated, but taken as 0.1 eV. The transitions between bands are smeared by 0.1 eV, and their lifetimes, which would smooth peaks and dips, are left out.", "A reflectance is a flat surface's at normal incidence, and the colour is that of its mirror reflection in daylight. They and ε are means over polarisations. The film is free-standing and has that mean ε, and the sunlight is AM1.5G. The sphere is far smaller than the wavelength, and a value for a range is a mean over photon energy. The dip is the lowest clear local minimum from 390 to 750 nm, and its place is only rough.", "The lowest plasmon is taken as the first energy at which ε₁ rises through zero with an ε₂ under 2, or under 5 if that zero is sharp. The strongest peak of energy loss can lie far higher. Over 8 eV ε₁ often grazes zero, so the plasmon can be many eV wide, and another zero could have counted. Its energy hasn't been tested against measurement."], "structure": {"cell": {"a": 3.067, "c": 22.647}, "sites": [["Hf", "3a", 0, 0, 0], ["Ti", "6c", 0, 0, 0.2187], ["C", "3b", 0, 0, 0.5]], "relaxed_in": "r²SCAN", "starting_structure": "a calculated one from the Alexandria database"}, "values": {"unscreened_plasma_energy_of_free_electrons_eV": 3.39, "least_unscreened_plasma_energy_over_polarisations_eV": 3.3, "polarisation_of_plasmon_and_onset": "none, as they are those of the mean ε", "lowest_plasmon_eV": 16.8, "interband_onset_eV": null, "reflectance_percent": {"450 nm": 45, "550 nm": 39, "633 nm": 41, "650 nm": 40}, "permittivity_at_633_nm": {"ε1": 4.8, "ε2": 12}, "dip_in_reflectance": {"wavelength_nm": 520, "reflectance_percent": 39}, "interband_ε2": {"0.5 eV": 93, "0.75 eV": 51, "1 eV": 26, "1.25 eV": 19, "1.5 eV": 13, "2 eV": 12, "3 eV": 14, "5 eV": 6.6}, "colour_CIELAB": {"L*": 69, "a*": 3, "b*": -5, "C*": 5}, "sunlight_absorbed_by_an_opaque_piece_percent": 47, "daylight_through_a_10_nm_film_percent": 35, "width_of_hyperbolic_range_eV": 0.0, "absorption_of_a_small_sphere_in_water_um2_per_um3": {"400 to 700 nm": 13, "700 to 1350 nm": 8.6}, "mean_interband_ε2_from_800_to_2500_nm": 36}, "ground_state": {"method": "r²SCAN", "program": "dft", "energy_above_hull_meV_per_atom": 89, "magnetic_order": "none"}, "notes_on_the_results": {"notes": ["The free electrons' plasma energy is 3.39 eV (3.4 across c and 3.3 along c). The mean ε₁ first rises through zero at 1.68 eV, but with an ε₂ of 11 that is too damped to count as a plasmon. The lowest zero that is sharp, or has little loss, is the plasmon at 16.80 eV.", "Up to 8 eV, the mean ε₂ of the transitions between bands has local peaks of 18 at 3.3 eV and 9.6 at 6.0 eV. It is already over 1 at 0.3 eV, the lowest energy that is looked at, so no onset is given. A clear window, in which it stays under 1 just above the plasmon, is looked for only where the plasmon lies under 5 eV.", "At 633 nm, depending on the polarisation, it reflects 41% across c and 39% along c, a contrast of 2 points.", "Between 0.5 and 5 eV, a small sphere of it in water absorbs with its most prominent peak at 1.65 eV, where its cross-section for each volume is 15 μm² per μm³ and ε is −2.1 + 11i for the polarisation that absorbs most. By 5 eV that cross-section has risen further, to 77. The sphere's plasmon needs ε₁ near −3.5 and a small ε₂.", "From 3.46 eV to 4.36 eV, ε₁ is negative for one polarisation and positive for another, and that is the widest of several such stretches. But to count as hyperbolic it has to be larger in size than ε₂ in both, and no such range is 0.05 eV wide. Within that stretch it comes nearest at 3.91 eV, where ε is −5.7 + 15i across c and 5.1 + 14i along c."]}, "run_times": {"this_property": ["r²SCAN single point with independent-particle optics (4 atoms, 1,058 k-points, 529-point k-mesh for the optics, 64 bands, k·p interpolation between the k-points): 27 s on 4 vCPUs (AMD EPYC)."]}}